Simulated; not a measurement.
{"material": "amorphous Hf₀.₆Sc₀.₄O₁.₅₄N₀.₁₇ on GaN", "family": "amorphous insulators on GaN and silicon carbide", "design": {"channel": "GaN", "host": "Hf", "guest": "Sc", "share": 0.4, "nitrogen": 0.1}, "what": "one periodic stack of amorphous Hf₀.₆Sc₀.₄O₁.₅₄N₀.₁₇ and GaN(0001), with two interfaces", "formula": "Ga120Hf24Sc16H18N128O69", "method": "Quenched from the melt with the learned potential PET-MAD, and partly relaxed in r²SCAN with the channel's inner planes held. The barriers use this stack's line-up, HSE06 edges for the channel, and dielectric-dependent PBE0 edges for the vibrating glass. The channel is two mirrored halves, whose backs are capped with hydrogen and face each other across a gap.", "check_against_measurements": {"summary": "Barriers for holes were compared with 18 photoemission values from three groups, mostly of simple oxides on GaN. A change of insulator within one group's values was 0.63 eV off, against 1.03 eV for predicting no change, but among the metal oxides alone it was hardly better than predicting no change. Barriers for electrons failed the same check (1.6 eV off, no better than no change), and oxynitrides, the interface's own dipole and the other properties are unchecked.", "properties": {"barrier for holes": {"bar": "missed, with an error in a change of 0.63 eV, where 0.5 was allowed and predicting no change gives 1.03", "least_change_taken_as_resolved": "0.65 eV"}}, "failed": {"barrier for electrons": "an error in a change of 1.63 eV, against a bar of 0.50 and 1.60 for predicting no change"}}, "known_limit": "Against 12 measured cases on GaN and SiC, ten of this method's conduction edges were within about 0.8 eV, as often high as low. MgO's was about 3 eV too low, and that of an oxide of Al and Ti 1.5 eV too high. So a change in the barrier for electrons between insulators was no better than predicting none.", "caveats": ["By our own rule, a cell is partly crystallised if its cations' strongest Bragg peak is over half a perfect crystal's. Glassy ones have 0.15 to 0.4 of it, and some lie between.", "The hybrid's gaps of these glasses can miss those of real films by about 2 eV either way. Silica's is 9.9 eV against a measured 8.9 (Afanas'ev and Stesmans, 2000), and MgO's barriers on GaN are 2.3 eV for holes and 0.1 for electrons, against a measured 1.2 and 2.8 (Supardan and colleagues, 2019)."], "against_photoemission": "This very pair wasn't compared. In the check's HfO₂ on GaN, the barrier for holes is 0.31 eV above the median of 2 series of measurements (whose values span 1.3 eV). Nitrogen moves the valence edge, and this design may miss by another amount.", "quench_ps": 13.8, "partly_crystallised": false, "strongest_bragg_peak_of_the_cations": 0.247, "barriers_ev": {"electrons": 1.433, "holes": 0.495}, "r2scan_gap_at_one_k_point_ev": 2.415, "largest_force_left_ev_angstrom": 0.121, "structure_from_learned_potential": {"lattice_angstrom": [[9.567, 5.524, 0.0], [-9.567, 5.524, 0.0], [0.0, 0.0, 44.414]], "sites_fractional": [["Ga", 0.0067, 0.5047, 0.6311], ["Ga", 0.1692, 0.8363, 0.6304], ["Ga", 0.0056, 0.0039, 0.6325], ["Ga", 0.1728, 0.3368, 0.6316], ["Ga", 0.3405, 0.6713, 0.6316], ["Ga", 0.3391, 0.17, 0.6299], ["Ga", 0.5048, 0.5039, 0.6316], ["Ga", 0.6734, 0.8357, 0.6318], ["Ga", 0.507, 0.0022, 0.6303], ["Ga", 0.6756, 0.3398, 0.6302], ["Ga", 0.8365, 0.6693, 0.6334], ["Ga", 0.8403, 0.171, 0.6327], ["N", 0.1726, 0.67, 0.6172], ["N", 0.3383, 0.0013, 0.6171], ["N", 0.1719, 0.1702, 0.617], ["N", 0.337, 0.5038, 0.6175], ["N", 0.507, 0.8358, 0.6171], ["N", 0.5064, 0.3375, 0.6169], ["N", 0.6725, 0.6705, 0.6169], ["N", 0.8382, 0.0039, 0.6178], ["N", 0.6741, 0.1706, 0.6172], ["N", 0.8414, 0.506, 0.6172], ["N", 0.0022, 0.8357, 0.6171], ["N", 0.0054, 0.3375, 0.6176], ["Ga", 0.1674, 0.6669, 0.5731], ["Ga", 0.3337, 0.9999, 0.5729], ["Ga", 0.1667, 0.1668, 0.5731], ["Ga", 0.3338, 0.5004, 0.5734], ["Ga", 0.5011, 0.8333, 0.5731], ["Ga", 0.5009, 0.3343, 0.573], ["Ga", 0.6678, 0.6674, 0.5734], ["Ga", 0.8339, 0.0005, 0.5736], ["Ga", 0.6682, 0.1673, 0.5732], ["Ga", 0.8347, 0.5016, 0.5732], ["Ga", 0.9995, 0.8333, 0.5735], ["Ga", 0.0005, 0.3336, 0.5734], ["N", 0.0, 0.5, 0.5588], ["N", 0.1667, 0.8333, 0.5588], ["N", 0.0, 0.0, 0.5588], ["N", 0.1667, 0.3333, 0.5588], ["N", 0.3333, 0.6667, 0.5588], ["N", 0.3333, 0.1667, 0.5588], ["N", 0.5, 0.5, 0.5588], ["N", 0.6667, 0.8333, 0.5588], ["N", 0.5, 0.0, 0.5588], ["N", 0.6667, 0.3333, 0.5588], ["N", 0.8333, 0.6667, 0.5588], ["N", 0.8333, 0.1667, 0.5588], ["Ga", 0.0, 0.5, 0.5148], ["Ga", 0.1667, 0.8333, 0.5148], ["Ga", 0.0, 0.0, 0.5148], ["Ga", 0.1667, 0.3333, 0.5148], ["Ga", 0.3333, 0.6667, 0.5148], ["Ga", 0.3333, 0.1667, 0.5148], ["Ga", 0.5, 0.5, 0.5148], ["Ga", 0.6667, 0.8333, 0.5148], ["Ga", 0.5, 0.0, 0.5148], ["Ga", 0.6667, 0.3333, 0.5148], ["Ga", 0.8333, 0.6667, 0.5148], ["Ga", 0.8333, 0.1667, 0.5148], ["N", 0.1667, 0.6667, 0.5004], ["N", 0.3333, 1.0, 0.5004], ["N", 0.1667, 0.1667, 0.5004], ["N", 0.3333, 0.5, 0.5004], ["N", 0.5, 0.8333, 0.5004], ["N", 0.5, 0.3333, 0.5004], ["N", 0.6667, 0.6667, 0.5004], ["N", 0.8333, 1.0, 0.5004], ["N", 0.6667, 0.1667, 0.5004], ["N", 0.8333, 0.5, 0.5004], ["N", 0.0, 0.8333, 0.5004], ["N", 1.0, 0.3333, 0.5004], ["Ga", 0.1667, 0.6667, 0.4563], ["Ga", 0.3333, 1.0, 0.4563], ["Ga", 0.1667, 0.1667, 0.4563], ["Ga", 0.3333, 0.5, 0.4563], ["Ga", 0.5, 0.8333, 0.4563], ["Ga", 0.5, 0.3333, 0.4563], ["Ga", 0.6667, 0.6667, 0.4563], ["Ga", 0.8333, 1.0, 0.4563], ["Ga", 0.6667, 0.1667, 0.4563], ["Ga", 0.8333, 0.5, 0.4563], ["Ga", 0.0, 0.8333, 0.4563], ["Ga", 1.0, 0.3333, 0.4563], ["N", 0.0, 0.5, 0.4419], ["N", 0.1667, 0.8333, 0.4419], ["N", 0.0, 0.0, 0.4419], ["N", 0.1667, 0.3333, 0.4419], ["N", 0.3333, 0.6667, 0.4419], ["N", 0.3333, 0.1667, 0.4419], ["N", 0.5, 0.5, 0.4419], ["N", 0.6667, 0.8333, 0.4419], ["N", 0.5, 0.0, 0.4419], ["N", 0.6667, 0.3333, 0.4419], ["N", 0.8333, 0.6667, 0.4419], ["N", 0.8333, 0.1667, 0.4419], ["Ga", 0.0, 0.5, 0.3978], ["Ga", 0.1667, 0.8333, 0.3978], ["Ga", 0.0, 0.0, 0.3978], ["Ga", 0.1667, 0.3333, 0.3978], ["Ga", 0.3333, 0.6667, 0.3978], ["Ga", 0.3333, 0.1667, 0.3978], ["Ga", 0.5, 0.5, 0.3978], ["Ga", 0.6667, 0.8333, 0.3978], ["Ga", 0.5, 0.0, 0.3978], ["Ga", 0.6667, 0.3333, 0.3978], ["Ga", 0.8333, 0.6667, 0.3978], ["Ga", 0.8333, 0.1667, 0.3978], ["N", 0.1667, 0.6667, 0.3834], ["N", 0.3333, 1.0, 0.3834], ["N", 0.1667, 0.1667, 0.3834], ["N", 0.3333, 0.5, 0.3834], ["N", 0.5, 0.8333, 0.3834], ["N", 0.5, 0.3333, 0.3834], ["N", 0.6667, 0.6667, 0.3834], ["N", 0.8333, 1.0, 0.3834], ["N", 0.6667, 0.1667, 0.3834], ["N", 0.8333, 0.5, 0.3834], ["N", 0.0, 0.8333, 0.3834], ["N", 1.0, 0.3333, 0.3834], ["H", 0.3333, 1.0, 0.3604], ["H", 0.1667, 0.1667, 0.3604], ["H", 0.3333, 0.5, 0.3604], ["H", 0.5, 0.8333, 0.3604], ["H", 0.6667, 0.6667, 0.3604], ["H", 0.6667, 0.1667, 0.3604], ["H", 0.8333, 0.5, 0.3604], ["H", 0.0, 0.8333, 0.3604], ["H", 1.0, 0.3333, 0.3604], ["Ga", 0.9961, 0.4957, 0.0011], ["Ga", 0.1649, 0.8354, 0.9999], ["Ga", 0.9941, 0.9949, 0.9996], ["Ga", 0.1624, 0.3306, 0.0031], ["Ga", 0.3301, 0.6657, 0.9988], ["Ga", 0.3316, 0.1684, 0.9993], ["Ga", 0.4983, 0.5006, 0.9993], ["Ga", 0.6644, 0.8284, 0.0016], ["Ga", 0.5019, 0.9968, 0.9993], ["Ga", 0.6653, 0.3292, 0.0001], ["Ga", 0.8328, 0.6639, 0.0006], ["Ga", 0.8288, 0.1636, 0.9999], ["N", 0.1639, 0.6667, 0.0135], ["N", 0.3353, 0.0016, 0.0128], ["N", 0.1625, 0.1615, 0.0146], ["N", 0.3306, 0.5009, 0.0145], ["N", 0.4969, 0.8292, 0.0145], ["N", 0.4991, 0.3324, 0.0134], ["N", 0.6646, 0.6626, 0.0151], ["N", 0.8306, 0.9983, 0.0141], ["N", 0.6639, 0.1637, 0.0148], ["N", 0.8303, 0.4954, 0.015], ["N", 0.9991, 0.8325, 0.015], ["N", 0.9946, 0.3294, 0.0154], ["Ga", 0.1668, 0.6669, 0.0581], ["Ga", 0.3341, 0.0005, 0.0578], ["Ga", 0.1661, 0.1653, 0.0586], ["Ga", 0.3338, 0.5011, 0.0585], ["Ga", 0.4993, 0.8327, 0.0584], ["Ga", 0.5001, 0.3334, 0.058], ["Ga", 0.6663, 0.6657, 0.0587], ["Ga", 0.8335, 0.0001, 0.0584], ["Ga", 0.6664, 0.1664, 0.0585], ["Ga", 0.8328, 0.4993, 0.0587], ["Ga", 1.0, 0.8333, 0.0586], ["Ga", 0.9989, 0.3328, 0.059], ["N", 0.0, 0.5, 0.0729], ["N", 0.1667, 0.8333, 0.0729], ["N", 0.0, 0.0, 0.0729], ["N", 0.1667, 0.3333, 0.0729], ["N", 0.3333, 0.6667, 0.0729], ["N", 0.3333, 0.1667, 0.0729], ["N", 0.5, 0.5, 0.0729], ["N", 0.6667, 0.8333, 0.0729], ["N", 0.5, 0.0, 0.0729], ["N", 0.6667, 0.3333, 0.0729], ["N", 0.8333, 0.6667, 0.0729], ["N", 0.8333, 0.1667, 0.0729], ["Ga", 0.0, 0.5, 0.117], ["Ga", 0.1667, 0.8333, 0.117], ["Ga", 0.0, 0.0, 0.117], ["Ga", 0.1667, 0.3333, 0.117], ["Ga", 0.3333, 0.6667, 0.117], ["Ga", 0.3333, 0.1667, 0.117], ["Ga", 0.5, 0.5, 0.117], ["Ga", 0.6667, 0.8333, 0.117], ["Ga", 0.5, 0.0, 0.117], ["Ga", 0.6667, 0.3333, 0.117], ["Ga", 0.8333, 0.6667, 0.117], ["Ga", 0.8333, 0.1667, 0.117], ["N", 0.1667, 0.6667, 0.1314], ["N", 0.3333, 1.0, 0.1314], ["N", 0.1667, 0.1667, 0.1314], ["N", 0.3333, 0.5, 0.1314], ["N", 0.5, 0.8333, 0.1314], ["N", 0.5, 0.3333, 0.1314], ["N", 0.6667, 0.6667, 0.1314], ["N", 0.8333, 1.0, 0.1314], ["N", 0.6667, 0.1667, 0.1314], ["N", 0.8333, 0.5, 0.1314], ["N", 0.0, 0.8333, 0.1314], ["N", 1.0, 0.3333, 0.1314], ["Ga", 0.1667, 0.6667, 0.1754], ["Ga", 0.3333, 1.0, 0.1754], ["Ga", 0.1667, 0.1667, 0.1754], ["Ga", 0.3333, 0.5, 0.1754], ["Ga", 0.5, 0.8333, 0.1754], ["Ga", 0.5, 0.3333, 0.1754], ["Ga", 0.6667, 0.6667, 0.1754], ["Ga", 0.8333, 1.0, 0.1754], ["Ga", 0.6667, 0.1667, 0.1754], ["Ga", 0.8333, 0.5, 0.1754], ["Ga", 0.0, 0.8333, 0.1754], ["Ga", 1.0, 0.3333, 0.1754], ["N", 0.0, 0.5, 0.1898], ["N", 0.1667, 0.8333, 0.1898], ["N", 0.0, 0.0, 0.1898], ["N", 0.1667, 0.3333, 0.1898], ["N", 0.3333, 0.6667, 0.1898], ["N", 0.3333, 0.1667, 0.1898], ["N", 0.5, 0.5, 0.1898], ["N", 0.6667, 0.8333, 0.1898], ["N", 0.5, 0.0, 0.1898], ["N", 0.6667, 0.3333, 0.1898], ["N", 0.8333, 0.6667, 0.1898], ["N", 0.8333, 0.1667, 0.1898], ["Ga", 0.0, 0.5, 0.2339], ["Ga", 0.1667, 0.8333, 0.2339], ["Ga", 0.0, 0.0, 0.2339], ["Ga", 0.1667, 0.3333, 0.2339], ["Ga", 0.3333, 0.6667, 0.2339], ["Ga", 0.3333, 0.1667, 0.2339], ["Ga", 0.5, 0.5, 0.2339], ["Ga", 0.6667, 0.8333, 0.2339], ["Ga", 0.5, 0.0, 0.2339], ["Ga", 0.6667, 0.3333, 0.2339], ["Ga", 0.8333, 0.6667, 0.2339], ["Ga", 0.8333, 0.1667, 0.2339], ["N", 0.1667, 0.6667, 0.2483], ["N", 0.3333, 1.0, 0.2483], ["N", 0.1667, 0.1667, 0.2483], ["N", 0.3333, 0.5, 0.2483], ["N", 0.5, 0.8333, 0.2483], ["N", 0.5, 0.3333, 0.2483], ["N", 0.6667, 0.6667, 0.2483], ["N", 0.8333, 1.0, 0.2483], ["N", 0.6667, 0.1667, 0.2483], ["N", 0.8333, 0.5, 0.2483], ["N", 0.0, 0.8333, 0.2483], ["N", 1.0, 0.3333, 0.2483], ["H", 0.3333, 1.0, 0.2713], ["H", 0.1667, 0.1667, 0.2713], ["H", 0.3333, 0.5, 0.2713], ["H", 0.5, 0.8333, 0.2713], ["H", 0.6667, 0.6667, 0.2713], ["H", 0.6667, 0.1667, 0.2713], ["H", 0.8333, 0.5, 0.2713], ["H", 0.0, 0.8333, 0.2713], ["H", 1.0, 0.3333, 0.2713], ["O", 0.4924, 0.0828, 0.8477], ["Sc", 0.1996, 0.1801, 0.6958], ["Sc", 0.6339, 0.0794, 0.8192], ["Sc", 0.3158, 0.7851, 0.8069], ["Hf", 0.9995, 0.8418, 0.6975], ["O", 0.6919, 0.9931, 0.7284], ["O", 0.3342, 0.1759, 0.7803], ["O", 0.7096, 0.5915, 0.9054], ["O", 0.2388, 0.3708, 0.7864], ["O", 0.202, 0.5877, 0.7903], ["O", 0.1709, 0.3319, 0.6738], ["Hf", 0.3141, 0.9879, 0.7525], ["O", 0.6741, 0.315, 0.9573], ["O", 0.958, 0.5491, 0.9059], ["Sc", 0.3493, 0.0933, 0.8228], ["Hf", 0.8137, 0.7964, 0.9323], ["Hf", 0.8888, 0.0104, 0.8145], ["O", 0.8678, 0.349, 0.7249], ["O", 0.1584, 0.8055, 0.774], ["Sc", 0.8663, 0.3904, 0.8716], ["O", 0.4672, 0.7605, 0.7806], ["O", 0.5373, 0.9932, 0.9583], ["O", 0.6559, 0.4836, 0.7242], ["O", 0.1805, 0.4187, 0.9059], ["N", 0.5904, 0.6071, 0.8428], ["Hf", 0.5021, 0.3543, 0.7538], ["O", 0.0206, 0.5092, 0.6747], ["O", 0.4651, 0.4853, 0.9588], ["O", 0.4141, 0.986, 0.7923], ["O", 0.3133, 0.3041, 0.7323], ["O", 0.6983, 0.8429, 0.9033], ["Sc", 0.3424, 0.5761, 0.7581], ["O", 0.8937, 0.6237, 0.7871], ["Hf", 0.6575, 0.8356, 0.7607], ["O", 0.1802, 0.0749, 0.8476], ["N", 0.8373, 0.8278, 0.7277], ["O", 0.6048, 0.4222, 0.7954], ["O", 0.7707, 0.4944, 0.8463], ["O", 0.6767, 0.8429, 0.6749], ["O", 0.485, 0.5249, 0.77], ["Hf", 0.5142, 0.813, 0.9328], ["O", 0.1459, 0.3216, 0.9617], ["Sc", 0.5191, 0.8627, 0.6991], ["Hf", 0.0897, 0.8885, 0.8654], ["Hf", 0.151, 0.1792, 0.7635], ["N", 0.2772, 0.4478, 0.8431], ["O", 0.9086, 0.8307, 0.843], ["O", 0.8267, 0.1743, 0.9578], ["Sc", 0.8198, 0.2012, 0.7605], ["O", 0.3049, 0.1769, 0.9571], ["N", 0.8309, 0.6557, 0.959], ["Sc", 0.1405, 0.6763, 0.9361], ["Sc", 0.0017, 0.3285, 0.9354], ["O", 0.9872, 0.8585, 0.9057], ["O", 0.4159, 0.2999, 0.8412], ["Hf", 0.1909, 0.6928, 0.6987], ["N", 0.1406, 0.9924, 0.7332], ["N", 0.8296, 0.6642, 0.6762], ["O", 0.6607, 0.8115, 0.9597], ["O", 0.7897, 0.2607, 0.8354], ["Hf", 0.3083, 0.3503, 0.9352], ["Sc", 0.3817, 0.9197, 0.8762], ["Hf", 0.794, 0.4976, 0.9324], ["Sc", 0.0479, 0.5878, 0.7648], ["N", 0.7879, 0.8059, 0.7894], ["O", 0.6719, 0.2137, 0.782], ["O", 0.4058, 0.3738, 0.895], ["O", 0.1502, 0.8191, 0.6725], ["O", 0.8709, 0.1826, 0.6746], ["O", 0.5142, 0.5271, 0.6719], ["O", 0.3287, 0.6927, 0.9563], ["Hf", 0.0224, 0.3447, 0.6998], ["O", 0.523, 0.7047, 0.7255], ["O", 0.7341, 0.0144, 0.7867], ["O", 0.2225, 0.8592, 0.84], ["O", 0.9962, 0.4896, 0.9586], ["O", 0.2393, 0.7305, 0.8975], ["O", 0.9444, 0.399, 0.785], ["Hf", 0.9669, 0.8261, 0.7647], ["O", 0.4425, 0.6686, 0.8978], ["O", 0.6647, 0.3288, 0.8982], ["O", 0.0325, 0.1964, 0.8416], ["O", 0.06, 0.4879, 0.8505], ["Hf", 0.6715, 0.1599, 0.9294], ["O", 0.8486, 0.2498, 0.9039], ["Sc", 0.5198, 0.178, 0.6895], ["O", 0.1682, 0.8495, 0.9573], ["Hf", 0.6553, 0.6491, 0.7], ["O", 0.155, 0.1663, 0.9082], ["O", 0.3513, 0.1729, 0.6718], ["O", 0.5233, 0.0145, 0.6722], ["Hf", 0.4328, 0.4559, 0.8147], ["O", 0.6875, 0.3401, 0.6721], ["Hf", 0.0855, 0.3736, 0.8151], ["Sc", 0.85, 0.0099, 0.6996], ["O", 0.4101, 0.7711, 0.8477], ["O", 0.0519, 0.0014, 0.7902], ["O", 0.55, 0.9761, 0.9034], ["Hf", 0.5925, 0.7767, 0.8645], ["O", 0.0236, 0.1878, 0.7256], ["O", 0.7152, 0.9555, 0.8418], ["O", 0.1671, 0.532, 0.7278], ["O", 0.9823, 0.1886, 0.7852], ["Hf", 0.1555, 0.0067, 0.9326], ["Hf", 0.2484, 0.5718, 0.8748], ["Hf", 0.7759, 0.6607, 0.8197], ["O", 0.3431, 0.8541, 0.7235], ["Hf", 0.5939, 0.4426, 0.8756], ["O", 0.3461, 0.7061, 0.6732], ["Hf", 0.2196, 0.2585, 0.8667], ["Sc", 0.8257, 0.4897, 0.7007], ["N", 0.0154, 0.0079, 0.6749], ["Sc", 0.7726, 0.3903, 0.8049], ["O", 0.4798, 0.17, 0.7327], ["O", 0.2563, 0.9818, 0.8968], ["O", 0.9765, 0.9655, 0.9574], ["O", 0.0073, 0.6699, 0.7243]]}, "structure_after_r2scan": {"lattice_angstrom": [[9.567, 5.524, 0.0], [-9.567, 5.524, 0.0], [0.0, 0.0, 44.414]], "sites_fractional": [["Ga", 0.0041, 0.5036, 0.6312], ["Ga", 0.1665, 0.8354, 0.6306], ["Ga", 0.0032, 0.0035, 0.6328], ["Ga", 0.1706, 0.3364, 0.632], ["Ga", 0.3377, 0.6707, 0.6317], ["Ga", 0.3367, 0.1695, 0.63], ["Ga", 0.5023, 0.5033, 0.6318], ["Ga", 0.6707, 0.8349, 0.6321], ["Ga", 0.5045, 0.0015, 0.6305], ["Ga", 0.6732, 0.3388, 0.6303], ["Ga", 0.8337, 0.6683, 0.6338], ["Ga", 0.8379, 0.1703, 0.6328], ["N", 0.1701, 0.6694, 0.6173], ["N", 0.336, 0.0008, 0.6172], ["N", 0.1699, 0.1701, 0.6171], ["N", 0.3348, 0.5034, 0.6176], ["N", 0.5045, 0.8353, 0.6173], ["N", 0.5044, 0.3371, 0.617], ["N", 0.6699, 0.6699, 0.6171], ["N", 0.8356, 0.0032, 0.6179], ["N", 0.6717, 0.1698, 0.6173], ["N", 0.8391, 0.5051, 0.6173], ["N", 0.0, 0.8351, 0.6173], ["N", 0.0034, 0.3366, 0.6177], ["Ga", 0.1672, 0.6669, 0.5733], ["Ga", 0.3336, 0.9998, 0.5731], ["Ga", 0.1665, 0.1669, 0.5733], ["Ga", 0.3335, 0.5004, 0.5736], ["Ga", 0.501, 0.8333, 0.5733], ["Ga", 0.5008, 0.3344, 0.5732], ["Ga", 0.6677, 0.6674, 0.5736], ["Ga", 0.8337, 0.0004, 0.5738], ["Ga", 0.668, 0.1672, 0.5733], ["Ga", 0.8345, 0.5016, 0.5734], ["Ga", 0.9992, 0.8333, 0.5737], ["Ga", 0.0004, 0.3336, 0.5736], ["N", 0.0, 0.5, 0.5588], ["N", 0.1667, 0.8333, 0.5588], ["N", 0.0, 0.0, 0.5588], ["N", 0.1667, 0.3333, 0.5588], ["N", 0.3333, 0.6667, 0.5588], ["N", 0.3333, 0.1667, 0.5588], ["N", 0.5, 0.5, 0.5588], ["N", 0.6667, 0.8333, 0.5588], ["N", 0.5, 0.0, 0.5588], ["N", 0.6667, 0.3333, 0.5588], ["N", 0.8333, 0.6667, 0.5588], ["N", 0.8333, 0.1667, 0.5588], ["Ga", 0.0, 0.5, 0.5148], ["Ga", 0.1667, 0.8333, 0.5148], ["Ga", 0.0, 0.0, 0.5148], ["Ga", 0.1667, 0.3333, 0.5148], ["Ga", 0.3333, 0.6667, 0.5148], ["Ga", 0.3333, 0.1667, 0.5148], ["Ga", 0.5, 0.5, 0.5148], ["Ga", 0.6667, 0.8333, 0.5148], ["Ga", 0.5, 0.0, 0.5148], ["Ga", 0.6667, 0.3333, 0.5148], ["Ga", 0.8333, 0.6667, 0.5148], ["Ga", 0.8333, 0.1667, 0.5148], ["N", 0.1667, 0.6667, 0.5004], ["N", 0.3333, 1.0, 0.5004], ["N", 0.1667, 0.1667, 0.5004], ["N", 0.3333, 0.5, 0.5004], ["N", 0.5, 0.8333, 0.5004], ["N", 0.5, 0.3333, 0.5004], ["N", 0.6667, 0.6667, 0.5004], ["N", 0.8333, 1.0, 0.5004], ["N", 0.6667, 0.1667, 0.5004], ["N", 0.8333, 0.5, 0.5004], ["N", 0.0, 0.8333, 0.5004], ["N", 1.0, 0.3333, 0.5004], ["Ga", 0.1667, 0.6667, 0.4563], ["Ga", 0.3333, 1.0, 0.4563], ["Ga", 0.1667, 0.1667, 0.4563], ["Ga", 0.3333, 0.5, 0.4563], ["Ga", 0.5, 0.8333, 0.4563], ["Ga", 0.5, 0.3333, 0.4563], ["Ga", 0.6667, 0.6667, 0.4563], ["Ga", 0.8333, 1.0, 0.4563], ["Ga", 0.6667, 0.1667, 0.4563], ["Ga", 0.8333, 0.5, 0.4563], ["Ga", 0.0, 0.8333, 0.4563], ["Ga", 1.0, 0.3333, 0.4563], ["N", 0.0, 0.5, 0.4419], ["N", 0.1667, 0.8333, 0.4419], ["N", 0.0, 0.0, 0.4419], ["N", 0.1667, 0.3333, 0.4419], ["N", 0.3333, 0.6667, 0.4419], ["N", 0.3333, 0.1667, 0.4419], ["N", 0.5, 0.5, 0.4419], ["N", 0.6667, 0.8333, 0.4419], ["N", 0.5, 0.0, 0.4419], ["N", 0.6667, 0.3333, 0.4419], ["N", 0.8333, 0.6667, 0.4419], ["N", 0.8333, 0.1667, 0.4419], ["Ga", 0.0, 0.5, 0.3978], ["Ga", 0.1667, 0.8333, 0.3978], ["Ga", 0.0, 0.0, 0.3978], ["Ga", 0.1667, 0.3333, 0.3978], ["Ga", 0.3333, 0.6667, 0.3978], ["Ga", 0.3333, 0.1667, 0.3978], ["Ga", 0.5, 0.5, 0.3978], ["Ga", 0.6667, 0.8333, 0.3978], ["Ga", 0.5, 0.0, 0.3978], ["Ga", 0.6667, 0.3333, 0.3978], ["Ga", 0.8333, 0.6667, 0.3978], ["Ga", 0.8333, 0.1667, 0.3978], ["N", 0.1667, 0.6667, 0.3834], ["N", 0.3333, 1.0, 0.3834], ["N", 0.1667, 0.1667, 0.3834], ["N", 0.3333, 0.5, 0.3834], ["N", 0.5, 0.8333, 0.3834], ["N", 0.5, 0.3333, 0.3834], ["N", 0.6667, 0.6667, 0.3834], ["N", 0.8333, 1.0, 0.3834], ["N", 0.6667, 0.1667, 0.3834], ["N", 0.8333, 0.5, 0.3834], ["N", 0.0, 0.8333, 0.3834], ["N", 1.0, 0.3333, 0.3834], ["H", 0.3333, 1.0, 0.3604], ["H", 0.1667, 0.1667, 0.3604], ["H", 0.3333, 0.5, 0.3604], ["H", 0.5, 0.8333, 0.3604], ["H", 0.6667, 0.6667, 0.3604], ["H", 0.6667, 0.1667, 0.3604], ["H", 0.8333, 0.5, 0.3604], ["H", 0.0, 0.8333, 0.3604], ["H", 1.0, 0.3333, 0.3604], ["Ga", 0.9958, 0.4953, 0.0012], ["Ga", 0.1638, 0.8346, 0.9998], ["Ga", 0.9929, 0.9937, 0.9993], ["Ga", 0.1613, 0.3298, 0.0026], ["Ga", 0.329, 0.6655, 0.9986], ["Ga", 0.3303, 0.1672, 0.9992], ["Ga", 0.497, 0.4992, 0.9993], ["Ga", 0.6632, 0.8274, 0.0016], ["Ga", 0.5016, 0.9964, 0.9993], ["Ga", 0.6644, 0.3281, 0.0001], ["Ga", 0.8314, 0.6627, 0.0004], ["Ga", 0.8284, 0.1633, 0.9997], ["N", 0.1634, 0.6665, 0.0136], ["N", 0.3346, 0.0008, 0.0128], ["N", 0.1613, 0.1607, 0.0144], ["N", 0.3293, 0.5001, 0.0144], ["N", 0.4961, 0.8286, 0.0145], ["N", 0.4982, 0.3312, 0.0135], ["N", 0.6634, 0.6617, 0.0152], ["N", 0.8297, 0.9976, 0.014], ["N", 0.6637, 0.1631, 0.0148], ["N", 0.8296, 0.4944, 0.015], ["N", 0.9981, 0.8317, 0.015], ["N", 0.9941, 0.3289, 0.0153], ["Ga", 0.1667, 0.6669, 0.058], ["Ga", 0.334, 0.0005, 0.0576], ["Ga", 0.1658, 0.1652, 0.0584], ["Ga", 0.3335, 0.5011, 0.0582], ["Ga", 0.4992, 0.8326, 0.0583], ["Ga", 0.5, 0.3333, 0.0579], ["Ga", 0.6662, 0.6657, 0.0586], ["Ga", 0.8334, 0.0002, 0.0582], ["Ga", 0.6664, 0.1663, 0.0584], ["Ga", 0.8327, 0.4993, 0.0585], ["Ga", 0.9998, 0.8333, 0.0584], ["Ga", 0.9988, 0.3326, 0.0588], ["N", 0.0, 0.5, 0.0729], ["N", 0.1667, 0.8333, 0.0729], ["N", 0.0, 0.0, 0.0729], ["N", 0.1667, 0.3333, 0.0729], ["N", 0.3333, 0.6667, 0.0729], ["N", 0.3333, 0.1667, 0.0729], ["N", 0.5, 0.5, 0.0729], ["N", 0.6667, 0.8333, 0.0729], ["N", 0.5, 0.0, 0.0729], ["N", 0.6667, 0.3333, 0.0729], ["N", 0.8333, 0.6667, 0.0729], ["N", 0.8333, 0.1667, 0.0729], ["Ga", 0.0, 0.5, 0.117], ["Ga", 0.1667, 0.8333, 0.117], ["Ga", 0.0, 0.0, 0.117], ["Ga", 0.1667, 0.3333, 0.117], ["Ga", 0.3333, 0.6667, 0.117], ["Ga", 0.3333, 0.1667, 0.117], ["Ga", 0.5, 0.5, 0.117], ["Ga", 0.6667, 0.8333, 0.117], ["Ga", 0.5, 0.0, 0.117], ["Ga", 0.6667, 0.3333, 0.117], ["Ga", 0.8333, 0.6667, 0.117], ["Ga", 0.8333, 0.1667, 0.117], ["N", 0.1667, 0.6667, 0.1314], ["N", 0.3333, 1.0, 0.1314], ["N", 0.1667, 0.1667, 0.1314], ["N", 0.3333, 0.5, 0.1314], ["N", 0.5, 0.8333, 0.1314], ["N", 0.5, 0.3333, 0.1314], ["N", 0.6667, 0.6667, 0.1314], ["N", 0.8333, 1.0, 0.1314], ["N", 0.6667, 0.1667, 0.1314], ["N", 0.8333, 0.5, 0.1314], ["N", 0.0, 0.8333, 0.1314], ["N", 1.0, 0.3333, 0.1314], ["Ga", 0.1667, 0.6667, 0.1754], ["Ga", 0.3333, 1.0, 0.1754], ["Ga", 0.1667, 0.1667, 0.1754], ["Ga", 0.3333, 0.5, 0.1754], ["Ga", 0.5, 0.8333, 0.1754], ["Ga", 0.5, 0.3333, 0.1754], ["Ga", 0.6667, 0.6667, 0.1754], ["Ga", 0.8333, 1.0, 0.1754], ["Ga", 0.6667, 0.1667, 0.1754], ["Ga", 0.8333, 0.5, 0.1754], ["Ga", 0.0, 0.8333, 0.1754], ["Ga", 1.0, 0.3333, 0.1754], ["N", 0.0, 0.5, 0.1898], ["N", 0.1667, 0.8333, 0.1898], ["N", 0.0, 0.0, 0.1898], ["N", 0.1667, 0.3333, 0.1898], ["N", 0.3333, 0.6667, 0.1898], ["N", 0.3333, 0.1667, 0.1898], ["N", 0.5, 0.5, 0.1898], ["N", 0.6667, 0.8333, 0.1898], ["N", 0.5, 0.0, 0.1898], ["N", 0.6667, 0.3333, 0.1898], ["N", 0.8333, 0.6667, 0.1898], ["N", 0.8333, 0.1667, 0.1898], ["Ga", 0.0, 0.5, 0.2339], ["Ga", 0.1667, 0.8333, 0.2339], ["Ga", 0.0, 0.0, 0.2339], ["Ga", 0.1667, 0.3333, 0.2339], ["Ga", 0.3333, 0.6667, 0.2339], ["Ga", 0.3333, 0.1667, 0.2339], ["Ga", 0.5, 0.5, 0.2339], ["Ga", 0.6667, 0.8333, 0.2339], ["Ga", 0.5, 0.0, 0.2339], ["Ga", 0.6667, 0.3333, 0.2339], ["Ga", 0.8333, 0.6667, 0.2339], ["Ga", 0.8333, 0.1667, 0.2339], ["N", 0.1667, 0.6667, 0.2483], ["N", 0.3333, 1.0, 0.2483], ["N", 0.1667, 0.1667, 0.2483], ["N", 0.3333, 0.5, 0.2483], ["N", 0.5, 0.8333, 0.2483], ["N", 0.5, 0.3333, 0.2483], ["N", 0.6667, 0.6667, 0.2483], ["N", 0.8333, 1.0, 0.2483], ["N", 0.6667, 0.1667, 0.2483], ["N", 0.8333, 0.5, 0.2483], ["N", 0.0, 0.8333, 0.2483], ["N", 1.0, 0.3333, 0.2483], ["H", 0.3333, 1.0, 0.2713], ["H", 0.1667, 0.1667, 0.2713], ["H", 0.3333, 0.5, 0.2713], ["H", 0.5, 0.8333, 0.2713], ["H", 0.6667, 0.6667, 0.2713], ["H", 0.6667, 0.1667, 0.2713], ["H", 0.8333, 0.5, 0.2713], ["H", 0.0, 0.8333, 0.2713], ["H", 1.0, 0.3333, 0.2713], ["O", 0.4863, 0.0786, 0.8473], ["Sc", 0.1962, 0.1789, 0.696], ["Sc", 0.6267, 0.0735, 0.8184], ["Sc", 0.3098, 0.7796, 0.8064], ["Hf", 0.9951, 0.8411, 0.6976], ["O", 0.6851, 0.9895, 0.7284], ["O", 0.327, 0.1688, 0.78], ["O", 0.7062, 0.5864, 0.9053], ["O", 0.2333, 0.366, 0.7863], ["O", 0.1959, 0.5826, 0.7899], ["O", 0.1663, 0.3296, 0.6739], ["Hf", 0.3088, 0.984, 0.7525], ["O", 0.6724, 0.3122, 0.9576], ["O", 0.9538, 0.5369, 0.9065], ["Sc", 0.3416, 0.0878, 0.8226], ["Hf", 0.8102, 0.7922, 0.932], ["Hf", 0.8835, 0.0061, 0.8149], ["O", 0.864, 0.3479, 0.7251], ["O", 0.1527, 0.8014, 0.7737], ["Sc", 0.8601, 0.3825, 0.8712], ["O", 0.4616, 0.7539, 0.7808], ["O", 0.5369, 0.9918, 0.9585], ["O", 0.6499, 0.479, 0.7242], ["O", 0.1773, 0.4159, 0.9055], ["N", 0.5861, 0.6015, 0.8437], ["Hf", 0.4962, 0.3487, 0.7541], ["O", 0.0157, 0.5067, 0.6745], ["O", 0.4618, 0.4794, 0.959], ["O", 0.4096, 0.9811, 0.7921], ["O", 0.3075, 0.3003, 0.7326], ["O", 0.6923, 0.8362, 0.9033], ["Sc", 0.3366, 0.5711, 0.7577], ["O", 0.8886, 0.6186, 0.7875], ["Hf", 0.6531, 0.8312, 0.7609], ["O", 0.1742, 0.0688, 0.8481], ["N", 0.83, 0.8253, 0.7279], ["O", 0.5975, 0.4153, 0.7956], ["O", 0.7662, 0.488, 0.8465], ["O", 0.671, 0.8407, 0.675], ["O", 0.4794, 0.5196, 0.7697], ["Hf", 0.5128, 0.8108, 0.9327], ["O", 0.1432, 0.321, 0.9615], ["Sc", 0.513, 0.8594, 0.6993], ["Hf", 0.0862, 0.8826, 0.8654], ["Hf", 0.144, 0.1738, 0.7636], ["N", 0.2718, 0.4441, 0.8429], ["O", 0.9047, 0.8279, 0.8433], ["O", 0.8256, 0.1753, 0.9579], ["Sc", 0.8159, 0.1977, 0.7603], ["O", 0.3011, 0.1726, 0.9572], ["N", 0.8273, 0.6514, 0.959], ["Sc", 0.1373, 0.674, 0.9357], ["Sc", 0.999, 0.3285, 0.9348], ["O", 0.984, 0.8522, 0.9059], ["O", 0.4084, 0.2953, 0.8411], ["Hf", 0.1851, 0.6901, 0.6987], ["N", 0.1346, 0.9908, 0.7333], ["N", 0.8244, 0.6615, 0.6765], ["O", 0.6582, 0.8079, 0.9599], ["O", 0.784, 0.2538, 0.8348], ["Hf", 0.3049, 0.3462, 0.9351], ["Sc", 0.3777, 0.9161, 0.8759], ["Hf", 0.7891, 0.4927, 0.9322], ["Sc", 0.0413, 0.5826, 0.7646], ["N", 0.7823, 0.8001, 0.7898], ["O", 0.6665, 0.2101, 0.7815], ["O", 0.4024, 0.3703, 0.8951], ["O", 0.1443, 0.8164, 0.6724], ["O", 0.8664, 0.1813, 0.6746], ["O", 0.5084, 0.5243, 0.672], ["O", 0.3267, 0.6923, 0.9564], ["Hf", 0.0182, 0.343, 0.7001], ["O", 0.5162, 0.7005, 0.7255], ["O", 0.7295, 0.0098, 0.7866], ["O", 0.2185, 0.8564, 0.8394], ["O", 0.997, 0.4894, 0.9591], ["O", 0.2282, 0.7266, 0.8964], ["O", 0.9387, 0.3942, 0.785], ["Hf", 0.9598, 0.8208, 0.7648], ["O", 0.4346, 0.6677, 0.8979], ["O", 0.6592, 0.3225, 0.8987], ["O", 0.0282, 0.1918, 0.8417], ["O", 0.0529, 0.4822, 0.8501], ["Hf", 0.6688, 0.157, 0.9289], ["O", 0.8448, 0.243, 0.9036], ["Sc", 0.5155, 0.1765, 0.6896], ["O", 0.166, 0.8477, 0.9575], ["Hf", 0.649, 0.6449, 0.7003], ["O", 0.152, 0.1631, 0.9085], ["O", 0.3473, 0.172, 0.6718], ["O", 0.5183, 0.0126, 0.6723], ["Hf", 0.4284, 0.4537, 0.8148], ["O", 0.6839, 0.3376, 0.672], ["Hf", 0.0801, 0.3681, 0.8149], ["Sc", 0.8429, 0.008, 0.6997], ["O", 0.403, 0.7655, 0.8475], ["O", 0.0459, 0.9963, 0.7905], ["O", 0.5452, 0.9725, 0.9034], ["Hf", 0.5859, 0.772, 0.8645], ["O", 0.0169, 0.186, 0.7258], ["O", 0.7083, 0.9498, 0.8417], ["O", 0.162, 0.5294, 0.7275], ["O", 0.9766, 0.1836, 0.7856], ["Hf", 0.1519, 0.0033, 0.9323], ["Hf", 0.2411, 0.5676, 0.8742], ["Hf", 0.7722, 0.6569, 0.8203], ["O", 0.3373, 0.8508, 0.7233], ["Hf", 0.5891, 0.4373, 0.8756], ["O", 0.3401, 0.7034, 0.6732], ["Hf", 0.2153, 0.2546, 0.8666], ["Sc", 0.8213, 0.4876, 0.7008], ["N", 0.0106, 0.0068, 0.6751], ["Sc", 0.7669, 0.3859, 0.8048], ["O", 0.4734, 0.1652, 0.7324], ["O", 0.2533, 0.9789, 0.8968], ["O", 0.9729, 0.9614, 0.9575], ["O", 0.0024, 0.6667, 0.7242]]}, "definitions": "The barrier for holes is the channel's valence edge less the insulator's, and that for electrons is the insulator's conduction edge less the channel's. By our own rule, the glass's valence edge passes over one filled level for every 20 anions, which in oxides usually puts it 0.2 to 0.7 eV under the highest, and with nitrogen can put it further. Its conduction edge passes over up to as many empty levels that are spread over fewer than ten atoms.", "run_times": ["r²SCAN and HSE06 on the channel's crystal (4 atoms): 11 s on 16 vCPUs (Intel Xeon).", "melt, quench and vibrations of the glass with PET-MAD, 6 runs (103 atoms): 2,194 to 2,253 s each on 4 vCPUs (AMD EPYC).", "r²SCAN relaxation of the glass in the DFT code, 6 runs (103 atoms): 205 to 877 s each on 16 vCPUs (AMD EPYC, Intel Xeon).", "levels of the glass in the DFT code, once with HSE06 and twice with dielectric-dependent PBE0, 6 runs (103 atoms): 494 to 737 s each on 16 vCPUs (AMD EPYC, Intel Xeon).", "melt and quench of the insulator on the channel with PET-MAD, 10 runs (285 atoms): 763 to 2,072 s each on 16 vCPUs (AMD EPYC, Intel Xeon).", "r²SCAN relaxation of the stack in the DFT code, 10 runs (375 atoms): 367 to 863 s each on 16 vCPUs (AMD EPYC, Intel Xeon)."]}